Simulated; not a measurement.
{"formula": "CuGa", "space_group": "Pnma", "property": "Bader charges", "method": {"name": "r²SCAN, with Bader's analysis of the density", "program": "our DFT code", "known_error": "In our tests on over 100 crystals, our DFT code's and VASP's mean charges of an element differed by 0.01 e in the median, and by about 0.3 e at most, in perchlorates, where our DFT code's match a calculation with all the electrons."}, "notes": ["A Bader charge is not an oxidation state: in a salt it's usually smaller, and in an alloy it also counts how the atoms share the space.", "Our own script averages the atoms' charges, and gives any maximum of the density on a bond between two like atoms of a non-metal or metalloid to those atoms.", "Electrons between the atoms, as in an electride, count as an atom's unless the density has a maximum there."], "structure": {"cell": {"a": 6.244, "b": 2.891, "c": 6.211}, "sites": [["Cu", "4c", 0.0082, 0.25, 0.1694], ["Ga", "4c", 0.1779, 0.25, 0.558]], "relaxed_in": "r²SCAN", "starting_structure": "a calculated one from the Open Quantum Materials Database"}, "values": {"mean_charges_e": {"Cu": -0.18, "Ga": 0.18}, "mean_basin_volumes_Å3": {"Cu": 13.3, "Ga": 14.7}}, "ground_state": {"method": "r²SCAN", "program": "our DFT code", "energy_above_hull_meV_per_atom": 66, "magnetic_order": "none"}, "notes_on_the_results": {"notes": ["The remaining notes are on the crystal's structure and ground state.", "The crystal's relaxation began in space group P2_1/m with 8 atoms in the primitive cell, and ended within 0.03 Å of the higher symmetry of space group Pnma.", "The crystal lies 66 meV per atom above another structure of this formula, one from our own calculations in space group C2/m."]}, "run_times": {"this_property": ["Our DFT code, r²SCAN single point with Bader charges (8 atoms, 768 k-points): 24 s on 16 vCPUs (Intel Xeon)."]}}